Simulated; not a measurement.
{"formula": "TaAgAl2", "space_group": "P4/mmm", "property": "optical response and colour of a metal", "method": {"name": "r²SCAN", "program": "dft", "known_error": "In our tests on 21 metals, its reflectance near 633 nm missed the measured one by 4 percentage points in the median, but by 19 to 28 in copper, TiN and AuAl₂, and in an earlier test by 38 in VN."}, "notes": ["The spectrum is that of independent particles, without local fields or spin–orbit coupling. The free electrons' damping isn't calculated, but taken as 0.1 eV. The transitions between bands are smeared by 0.1 eV, and their lifetimes, which would smooth peaks and dips, are left out.", "A reflectance is a flat surface's at normal incidence, and the colour is that of its mirror reflection in daylight. They and ε are means over polarisations. The film is free-standing and has that mean ε, and the sunlight is AM1.5G. The sphere is far smaller than the wavelength, and a value for a range is a mean over photon energy. The dip is the lowest clear local minimum from 390 to 750 nm, and its place is only rough.", "r²SCAN puts the filled d bands of Ag too high, so any transitions from them begin too low, in a true metal by some tenths of an eV.", "The lowest plasmon is taken as the first energy at which ε₁ rises through zero with an ε₂ under 2, or under 5 if that zero is sharp. The strongest peak of energy loss can lie far higher. Over 8 eV ε₁ often grazes zero, so the plasmon can be many eV wide, and another zero could have counted. Its energy hasn't been tested against measurement."], "structure": {"cell": {"a": 4.116, "c": 3.796}, "sites": [["Ta", "1a", 0, 0, 0], ["Ag", "1c", 0.5, 0.5, 0], ["Al", "2e", 0, 0.5, 0.5]], "relaxed_in": "r²SCAN", "starting_structure": "a guess, made by putting other elements into a known structure and scaling its cell"}, "values": {"unscreened_plasma_energy_of_free_electrons_eV": 4.85, "least_unscreened_plasma_energy_over_polarisations_eV": 4.65, "polarisation_of_plasmon_and_onset": "along c", "lowest_plasmon_eV": 17.57, "interband_onset_eV": null, "reflectance_percent": {"450 nm": 46, "550 nm": 45, "633 nm": 43, "650 nm": 44}, "permittivity_at_633_nm": {"ε1": 6.6, "ε2": 14}, "dip_in_reflectance": {"wavelength_nm": 620, "reflectance_percent": 43}, "interband_ε2": {"0.5 eV": 24, "0.75 eV": 21, "1 eV": 16, "1.25 eV": 14, "1.5 eV": 16, "2 eV": 14, "3 eV": 13, "5 eV": 12}, "colour_CIELAB": {"L*": 73, "a*": -1, "b*": -2, "C*": 2}, "sunlight_absorbed_by_an_opaque_piece_percent": 49, "daylight_through_a_10_nm_film_percent": 28, "width_of_hyperbolic_range_eV": 0.0, "absorption_of_a_small_sphere_in_water_um2_per_um3": {"400 to 700 nm": 13, "700 to 1350 nm": 7.6}, "mean_interband_ε2_from_800_to_2500_nm": 18}, "ground_state": {"method": "r²SCAN", "program": "dft", "energy_above_hull_meV_per_atom": 137, "magnetic_order": "none"}, "notes_on_the_results": {"notes": ["The free electrons' plasma energy is 4.85 eV (4.7 across c and 5.2 along c). The plasmon is given for light polarised along c, where the crystal conducts best. That polarisation's ε₁ first rises through zero at 1.22 eV, but with an ε₂ of 17 that is too damped to count as a plasmon. The lowest zero that is sharp, or has little loss, is the plasmon at 17.57 eV.", "Up to 8 eV, the mean ε₂ of the transitions between bands has local peaks of 17 at 2.5 eV and 10 at 7.1 eV. For light polarised along c, the ε₂ of the transitions between bands is already over 1 at 0.3 eV, the lowest energy that is looked at, so no onset is given. A clear window, in which it stays under 1 just above the plasmon, is looked for only where the plasmon lies under 5 eV.", "The absorption of a small sphere of it in water has no strong, clear peak between 0.5 and 5 eV, but rises to 42 μm² per μm³ by 5 eV. The sphere's plasmon needs ε₁ near −3.5 and a small ε₂.", "From 4.84 eV to 5.60 eV, ε₁ is negative for one polarisation and positive for another, and that is the widest of several such stretches. But to count as hyperbolic it has to be larger in size than ε₂ in both, and no such range is 0.05 eV wide. Within that stretch it comes nearest at 5.08 eV, where ε is 1.5 + 9.1i across c and −4.6 + 16i along c."]}, "run_times": {"this_property": ["r²SCAN single point with independent-particle optics (4 atoms, 896 k-points, 448-point k-mesh for the optics, 45 bands, k·p interpolation between the k-points): 34 s on 4 vCPUs (AMD EPYC)."]}}